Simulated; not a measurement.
{"formula": "C9H7N3", "space_group": "P-1", "property": "relaxed structure and formation energy", "method": {"name": "r²SCAN+rVV10", "program": "dft", "known_error": "On molecular and organic crystals with hydrogen in our tests, none with a Hubbard U, it put 14 formation energies 0.1 eV per atom below their measured enthalpies, and made volumes 5% too small, on average. Its competing phases and elements may have used any of our builds. Put on one zero, their energies agreed within 0.13 meV per atom in nine of ten, but about one magnetic run in fifty ended in another state."}, "notes": ["The hull is built from a list of measured and predicted phases of these elements, in the same method. Most of those were relaxed by a learned potential and then loosely by DFT, which in a few left the potential's cell as it was.", "The formation energy leaves out zero-point energy, which matters with so much hydrogen.", "The cohesive energy is relative to free atoms, and not to free molecules.", "An organic compound can lie far above the hull and still keep, since its bonds change only over high barriers.", "The groups are judged by their atoms' distances, and leave out bonds to metals.", "A label such as C1 counts that element's sites, in the structure's order.", "The formation energy is relative to graphite, H₂ molecules and N₂ molecules.", "Our list of phases has no other structure of this formula, so none was compared.", "In a crystal of molecules, the gap in r²SCAN+rVV10 was typically 35 to 45% narrower than by G₀W₀ in our tests."], "structure": {"cell": {"a": 3.785, "b": 8.644, "c": 12.013, "alpha": 98.89, "beta": 90.57, "gamma": 98.13}, "sites": [["C", "2i", 0.0432, 0.3651, 0.145], ["C", "2i", 0.034, 0.1499, 0.227], ["C", "2i", 0.0311, 0.9056, 0.3145], ["C", "2i", 0.1232, 0.0654, 0.3106], ["C", "2i", 0.1488, 0.761, 0.9281], ["C", "2i", 0.1559, 0.895, 0.8775], ["C", "2i", 0.1585, 0.8392, 0.4047], ["C", "2i", 0.1834, 0.2017, 0.7679], ["C", "2i", 0.346, 0.4101, 0.3337], ["H", "2i", 0.1111, 0.4881, 0.1362], ["H", "2i", 0.1784, 0.4184, 0.4072], ["H", "2i", 0.267, 0.7517, 1.0085], ["H", "2i", 0.2772, 0.0136, 0.9115], ["H", "2i", 0.288, 0.1312, 0.3816], ["H", "2i", 0.4261, 0.5273, 0.3123], ["H", "2i", 0.419, 0.6404, 0.6455], ["N", "2i", 0.1509, 0.3121, 0.2372], ["N", "2i", 0.265, 0.7821, 0.4771], ["N", "2i", 0.3634, 0.2918, 0.8339]], "relaxed_in": "r²SCAN+rVV10", "before_relaxation": {"source": "a measured one from the Crystallography Open Database", "space_group": "P-1", "cell": {"a": 3.875, "b": 8.779, "c": 12.177, "alpha": 97.52, "beta": 90.96, "gamma": 98.69}, "sites": [["C", "2i", 0.0303, 0.3646, 0.1443], ["C", "2i", 0.0319, 0.151, 0.226], ["C", "2i", 0.0345, 0.9085, 0.3143], ["C", "2i", 0.1237, 0.0653, 0.3094], ["C", "2i", 0.1539, 0.7585, 0.9265], ["C", "2i", 0.1548, 0.8921, 0.8765], ["C", "2i", 0.163, 0.841, 0.4046], ["C", "2i", 0.1828, 0.1979, 0.7667], ["C", "2i", 0.3356, 0.4078, 0.3305], ["H", "2i", 0.088, 0.473, 0.1392], ["H", "2i", 0.192, 0.41, 0.3947], ["H", "2i", 0.263, 0.75, 0.9978], ["H", "2i", 0.269, 0, 0.9051], ["H", "2i", 0.28, 0.122, 0.3689], ["H", "2i", 0.394, 0.515, 0.3158], ["H", "2i", 0.45, 0.632, 0.6524], ["N", "2i", 0.1417, 0.3111, 0.2357], ["N", "2i", 0.2683, 0.7851, 0.4766], ["N", "2i", 0.3617, 0.2854, 0.8298]]}}, "values": {"formation_energy_eV_per_atom": 0.113, "energy_above_hull_meV_per_atom": 297, "cohesive_energy_eV_per_atom": 5.16, "band_gap_eV": 2.04, "gap_is_direct": false, "least_direct_gap_eV": 2.28, "density_g_per_cm3": 1.36, "volume_Å3_per_atom": 10.11, "magnetic_order": "none", "covalent_groups_of_non_metals_per_formula_unit": {"C9H7N3": 1}, "dimensions_of_bonding": 0, "is_polar": false, "nearest_neighbours_Å": {"C–H": 1.08, "C–N": 1.16, "C–C": 1.38}, "neighbours": {"C1": "1 H at 1.08 Å, 1 N at 1.34 Å and 1 C at 1.40 Å (N–C–C 109°)", "C2": "2 C at 1.39 and 1.41 Å and 1 N at 1.40 Å", "C3": "3 C (1 at 1.38 and 2 at 1.41 Å)", "C4, C5 and C6": "1 H at 1.08 to 1.09 Å and 2 C at 1.38 to 1.41 Å (C–C–C 107 to 128°)", "C7 and C8": "1 N at 1.16 Å and 1 C at 1.41 Å (N–C–C 178 to 179°)", "C9": "3 H at 1.09 Å and 1 N at 1.45 Å", "H1, H2, H3, H4, H5, H6 and H7": "1 C at 1.08 to 1.09 Å", "N1": "3 C (1 at 1.34, 1 at 1.40 and 1 at 1.45 Å)", "N2 and N3": "1 C at 1.16 Å"}, "lowest_mixture_of_other_formulas": [{"formula": "C", "share_of_atoms": 0.447}, {"formula": "NH3", "space_group": "P2_13", "share_of_atoms": 0.421, "formation_energy_eV_per_atom": -0.365, "structure_is_from": "the Materials Project"}, {"formula": "C3H6N6", "space_group": "P2_1/c", "share_of_atoms": 0.132, "formation_energy_eV_per_atom": -0.23}], "energy_above_that_mixture_meV_per_atom": 297}, "measured": ["Measured at 100 K: a = 3.875 Å, b = 8.779 Å, c = 12.177 Å, α = 97.52°, β = 90.96° and γ = 98.69° (Asiri et al., Acta Crystallographica E, 2012; COD 2234129). The relaxed volume is 5.3% smaller. In the measured cell, the relaxed fractional coordinates put every atom but H within 0.07 Å of its measured place, and every H within 0.18 Å. A measured place of H is often rough, above all where it was found with X-rays, which hardly see H and put it too near the atom that it is bonded to.", "Measured: volume 10.68 Å³/atom (100 K, diffraction)."], "notes_on_the_results": {"notes": ["DFT reaches this structure both by itself and after a learned potential has taken the relaxation's first steps. No distortion of lower symmetry was looked for, except any that an order of spins or orbitals brings, so the crystal may be unstable against one.", "Its volume ends 5% smaller than in the measured structure from which it began. The calculation leaves out thermal and zero-point expansion.", "The strongest bonds, judged by their lengths, form separate C₉H₇N₃ groups, and the shortest contact between those is H–H at 2.31 Å. Between atoms other than H it is C–N at 3.16 Å.", "No moments survive from a start with parallel spins.", "The band gap is indirect, from the zone-boundary point k = (0, 0.5, −0.5) to the zone-boundary point k = (0.5, −0.5, 0). The least direct gap lies at the zone-boundary point k = (0, 0.5, 0). Here k is in the reciprocal axes of the conventional cell."]}, "run_times": {"relaxation_and_ground_state": ["The learned potential PET-MAD, first guess at the structure, which DFT may not use (38 atoms): 26 s on 4 vCPUs (AMD EPYC).", "r²SCAN+rVV10 single point, 2 runs (38 atoms, 24 k-points, spin-polarised): 10 s each on 16 vCPUs (AMD EPYC).", "r²SCAN+rVV10 relaxation, 5 runs (38 atoms): from 9 s (16 k-points, 7 steps) to 27 s (24 k-points, 15 steps) on 16 vCPUs (AMD EPYC), summing to 76 s.", "r²SCAN+rVV10 single point with band energies, 3 runs (38 atoms, 30 k-points): from 5 s (bands at 15 k-points) to 18 s (bands at 141 k-points) on 16 vCPUs (AMD EPYC), summing to 34 s.", "Together these used 36 vCPU-minutes."]}}